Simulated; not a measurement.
{"formula": "SrBeGeO4", "space_group": "I-4", "property": "electric field gradients and quadrupole couplings", "method": {"name": "r²SCAN", "program": "dft", "known_error": "In our tests on 74 crystals, 83 quadrupole couplings of various elements lay typically 10% from the measured ones, and within 25% four times in five, though small ones can be far off."}, "notes": ["The gradients are for atoms at rest. Vzz is the tensor's principal value of largest size. A coupling is the size of eQVzz/h, for the isotope's tabulated quadrupole moment Q (Stone, IAEA, INDC(NDS)-0833, 2021).", "The remaining notes are on the crystal's structure and ground state.", "The gap in r²SCAN is typically 20 to 30% too narrow, by our tests."], "structure": {"cell": {"a": 5.146, "c": 7.005}, "sites": [["Sr", "2a", 0, 0, 0], ["Be", "2c", 0, 0.5, 0.25], ["Ge", "2b", 0, 0, 0.5], ["O", "8g", 0.1287, 0.2521, 0.361]], "relaxed_in": "r²SCAN", "starting_structure": "a calculated one from the Alexandria database"}, "values": {"sites": {"Sr": {"Vzz_1e21_V_per_m2": 4.64, "asymmetry": 0.0, "isotope": "87Sr", "quadrupole_coupling_size_MHz": 34.2, "highest_NQR_line_MHz": 5.7}, "Be": {"Vzz_1e21_V_per_m2": 0.21, "asymmetry": 0.0, "isotope": "9Be", "quadrupole_coupling_size_MHz": 0.269, "highest_NQR_line_MHz": 0.134}, "Ge": {"Vzz_1e21_V_per_m2": 1.27, "asymmetry": 0.0, "isotope": "73Ge", "quadrupole_coupling_size_MHz": 6.02, "highest_NQR_line_MHz": 1.0}, "O": {"Vzz_1e21_V_per_m2": 8.61, "asymmetry": 0.12, "Vzz_axis": "towards a neighbouring Ge", "isotope": "17O", "quadrupole_coupling_size_MHz": 5.33, "highest_NQR_line_MHz": 1.59}}}, "ground_state": {"method": "r²SCAN", "program": "dft", "energy_above_hull_meV_per_atom": 18, "magnetic_order": "none"}, "notes_on_the_results": {"notes": ["Among the atoms of O, Vzz lies along 4 different directions.", "By Löwdin's projections, O's p orbital along the axis of Vzz holds 1.53 electrons, and the two across it 1.76 each on average. These counts move charge from anions to cations, so they compare only between sites with like neighbours, and to about 0.03 electron. In our tests such counts followed large changes of a gradient, but not always those of about 10%."]}, "run_times": {"this_property": ["r²SCAN single point with electric field gradients (7 atoms, 432 k-points): 13 s on 4 vCPUs (Intel Xeon).", "r²SCAN single point (7 atoms, 432 k-points): 18 s on 4 vCPUs (Intel Xeon).", "Together these used 2.1 vCPU-minutes."]}}